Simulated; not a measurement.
{"formula": "LiAgGaBr5", "space_group": "C2/c", "property": "spin–orbit splittings at the band edges", "method": {"name": "r²SCAN with spin–orbit coupling", "program": "dft", "known_error": "In our tests on 11 semiconductors with no atom heavier than tellurium, r²SCAN's split-off energies were typically 5% under the measured ones (in Carrier and Wei, arXiv:cond-mat/0403409), while its gaps are usually too narrow, and its spin splittings have had only one test against measurement (Sakano et al., arXiv:1205.3005)."}, "notes": ["The bands, and so the gap, were made self-consistent with spin–orbit coupling, with no atom moved.", "The crystal has an inversion, which with time reversal keeps every level twofold, so no band's spins are split.", "Coordinates of k are in the reciprocal axes of the conventional cell.", "The remaining notes are on the crystal's structure and ground state.", "r²SCAN+rVV10 puts Cu's and Ag's filled d levels too high, so such a compound's gap is typically 1 to 2 eV too narrow, and can close."], "structure": {"cell": {"a": 9.756, "b": 10.775, "c": 9.384, "beta": 114.18}, "sites": [["Li", "4a", 0, 0, 0], ["Ag", "4e", 0, 0.3347, 0.25], ["Ga", "4e", 0, 0.6638, 0.25], ["Br", "4e", 0, 0.0952, 0.25], ["Br", "8f", 0.1346, 0.2163, 0.6463], ["Br", "8f", 0.1655, 0.4689, 0.9435]], "relaxed_in": "r²SCAN+rVV10", "starting_structure": "a calculated one from the Alexandria database"}, "values": {"r²SCAN_gap_without_the_coupling_eV": 3.14, "r²SCAN_gap_with_the_coupling_eV": 3.11, "valence_top_at": "near k = (0.49, 0.01, −0.39)", "conduction_bottom_at": "Γ", "valence_spin_splitting_meV": 0, "valence_spin_splitting_coefficient_α_eV_Å": 0, "conduction_spin_splitting_meV": 0, "conduction_spin_splitting_coefficient_α_eV_Å": 0}, "ground_state": {"method": "r²SCAN+rVV10", "program": "dft", "energy_above_hull_meV_per_atom": 59, "magnetic_order": "none"}, "notes_on_the_results": {"notes": ["Without the coupling, neither edge is a threefold level that lies clear of the other bands, so no split-off energy is given."]}, "run_times": {"this_property": ["r²SCAN single point (16 atoms, 30 k-points): 19 s on 4 vCPUs (Intel Xeon).", "r²SCAN single point (16 atoms, 100 k-points): 11 s on 16 vCPUs (AMD EPYC).", "r²SCAN single point with band energies (16 atoms, 30 k-points, bands at 44 k-points): 12 s on 16 vCPUs (Intel Xeon).", "r²SCAN single point with band energies, 2 runs (16 atoms, 30 k-points): 25 s (bands at 15 k-points) and 27 s (bands at 16 k-points) on 4 vCPUs (Intel Xeon).", "r²SCAN+SOC single point with band energies (16 atoms, 30 k-points, with a search for the band edges over many further k-points): 27 s on 16 vCPUs (Intel Xeon).", "Together these used 18 vCPU-minutes."]}}